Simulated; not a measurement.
{"series": "Binding of C₃H₂O₄²⁻, to give Au(III) with n × malonate, at a net charge of +3 − 2n", "what_changes": "the number of ligands, n", "about": "These values are gathered from the members' own records, and the series may have further members that aren't given here. A pair of members is compared in the methods that have both. The methods disagree on it if two put it in opposite orders, each by more than any stated margin, and it's otherwise too close to tell if one is within that margin. Signs are counted likewise. A percentage is null where the mean size is within the margin. Agreement between methods doesn't show that they're right.", "quantities": [{"quantity": "log₁₀ K of binding, with 12 outer waters", "methods_and_checks": ["Single points in def2-TZVPD and SMD water, with any CCSD(T) in a local approximation (DLPNO) and near its basis limit, on B3LYP-D4's structures and vibrations of the lowest forms that a learned potential proposed, at 25 °C. Any CCSD(T) has ωB97M-V's outer waters. All methods share their arrangements, which scatter by about 6 kJ/mol a solute, so small differences between members may be chance. Against 553 binding constants that were measured, or follow from measured constants, ωB97M-V's values with 12 outer waters were 2.5 powers of ten off on average (50% of their mean size), with a mean error of +1.8. The other methods' average misses were: PBE0-D3(BJ) 3.3, r²SCAN-D4 2.9, CCSD(T) 2.5 (on 131). Between like-charged cases that differ only in the ion or the ligand, the 2741 changes were off by 67% of their measured mean size, and 92% of the 1754 of a power of ten or more had the right sign. Within one oxidation state, the 2708 changes were off by 67% of their measured mean size, and 92% of the 1736 of a power of ten or more had the right sign. The check of ωB97M-V, whose marks were 2 powers of ten, 50% and 85%, was missed."], "members": [{"member": "n = 1", "note": "[Au(H₂O)₄]³⁺ + C₃H₂O₄²⁻ ⇌ [Au(C₃H₃O₄)(OH)(H₂O)₂]⁺ + H₂O.", "ωB97M-V": 14.2, "PBE0-D3(BJ)": 14.1, "r²SCAN-D4": 13.9, "CCSD(T)": 18.5}, {"member": "n = 2", "note": "[Au(C₃H₃O₄)(OH)(H₂O)₂]⁺ + C₃H₂O₄²⁻ ⇌ [Au(C₃H₂O₄)₂]⁻ + 3 H₂O.", "ωB97M-V": 7.4, "PBE0-D3(BJ)": 6.7, "r²SCAN-D4": 6.1, "CCSD(T)": 10.1}], "agreement": {"margin": 0.5, "all methods": {"on_each_member's_sign": {"agree": 2, "disagree": 0}, "on_each_pair's_order": {"agree": 1, "disagree": 0}}, "PBE0-D3(BJ) against ωB97M-V": {"on_each_member's_sign": {"agree": 2, "disagree": 0}, "on_each_pair's_order": {"agree": 1, "disagree": 0}, "mean_difference": -0.4, "mean_absolute_difference_as_percent_of_the_mean_size": 3.7, "mean_absolute_difference_in_changes_between_members_as_percent_of_their_mean_size": 8.8}, "r²SCAN-D4 against ωB97M-V": {"on_each_member's_sign": {"agree": 2, "disagree": 0}, "on_each_pair's_order": {"agree": 1, "disagree": 0}, "mean_difference": -0.8, "mean_absolute_difference_as_percent_of_the_mean_size": 7.4, "mean_absolute_difference_in_changes_between_members_as_percent_of_their_mean_size": 14.7}, "CCSD(T) against ωB97M-V": {"on_each_member's_sign": {"agree": 2, "disagree": 0}, "on_each_pair's_order": {"agree": 1, "disagree": 0}, "mean_difference": 3.5, "mean_absolute_difference_as_percent_of_the_mean_size": 32.4, "mean_absolute_difference_in_changes_between_members_as_percent_of_their_mean_size": 23.5}}}, {"quantity": "log₁₀ K of binding, with no outer waters", "methods_and_checks": ["Single points in def2-TZVPD and SMD water, with any CCSD(T) in a local approximation (DLPNO) and near its basis limit, on B3LYP-D4's structures and vibrations of the lowest forms that a learned potential proposed, at 25 °C. Each species' form was chosen by ωB97M-V, allowing for outer waters, and so needn't be its lowest without them, or in another method. Against 553 binding constants that were measured, or follow from measured constants, ωB97M-V's values with no outer waters were 9.3 powers of ten off on average (185% of their mean size), with a mean error of +9.3. The other methods' average misses were: PBE0-D3(BJ) 10.0, r²SCAN-D4 10.1, LC-ωPBE-D3(BJ) 10.4, CCSD(T) 9.1 (on 188). Between like-charged cases that differ only in the ion or the ligand, the 2741 changes were off by 121% of their measured mean size, and 93% of the 1754 of a power of ten or more had the right sign. Within one oxidation state, the 2708 changes were off by 120% of their measured mean size, and 93% of the 1736 of a power of ten or more had the right sign. The check of ωB97M-V, whose marks were 2 powers of ten, 50% and 85%, was missed."], "members": [{"member": "n = 1", "note": "[Au(H₂O)₄]³⁺ + C₃H₂O₄²⁻ ⇌ [Au(C₃H₃O₄)(OH)(H₂O)₂]⁺ + H₂O.", "ωB97M-V": 43.2, "PBE0-D3(BJ)": 44.6, "r²SCAN-D4": 45.9, "LC-ωPBE-D3(BJ)": 42.6, "CCSD(T)": 47.6}, {"member": "n = 2", "note": "[Au(C₃H₃O₄)(OH)(H₂O)₂]⁺ + C₃H₂O₄²⁻ ⇌ [Au(C₃H₂O₄)₂]⁻ + 3 H₂O.", "ωB97M-V": 28.2, "PBE0-D3(BJ)": 30.3, "r²SCAN-D4": 31.5, "LC-ωPBE-D3(BJ)": 29.9, "CCSD(T)": 30.9}], "agreement": {"margin": 0.5, "all methods": {"on_each_member's_sign": {"agree": 2, "disagree": 0}, "on_each_pair's_order": {"agree": 1, "disagree": 0}}, "PBE0-D3(BJ) against ωB97M-V": {"on_each_member's_sign": {"agree": 2, "disagree": 0}, "on_each_pair's_order": {"agree": 1, "disagree": 0}, "mean_difference": 1.75, "mean_absolute_difference_as_percent_of_the_mean_size": 4.9, "mean_absolute_difference_in_changes_between_members_as_percent_of_their_mean_size": 4.7}, "r²SCAN-D4 against ωB97M-V": {"on_each_member's_sign": {"agree": 2, "disagree": 0}, "on_each_pair's_order": {"agree": 1, "disagree": 0}, "mean_difference": 3.0, "mean_absolute_difference_as_percent_of_the_mean_size": 8.4, "mean_absolute_difference_in_changes_between_members_as_percent_of_their_mean_size": 4.0}, "LC-ωPBE-D3(BJ) against ωB97M-V": {"on_each_member's_sign": {"agree": 2, "disagree": 0}, "on_each_pair's_order": {"agree": 1, "disagree": 0}, "mean_difference": 0.55, "mean_absolute_difference_as_percent_of_the_mean_size": 3.2, "mean_absolute_difference_in_changes_between_members_as_percent_of_their_mean_size": 15.3}, "CCSD(T) against ωB97M-V": {"on_each_member's_sign": {"agree": 2, "disagree": 0}, "on_each_pair's_order": {"agree": 1, "disagree": 0}, "mean_difference": 3.55, "mean_absolute_difference_as_percent_of_the_mean_size": 9.9, "mean_absolute_difference_in_changes_between_members_as_percent_of_their_mean_size": 11.3}}}, {"quantity": "the product's shortest bond from the centre to that ligand, in Å", "methods_and_checks": ["B3LYP-D4 in C-PCM water, with no outer waters. Each species' form was chosen by ωB97M-V, allowing for outer waters, and so needn't be its lowest without them, or in another method."], "members": [{"member": "n = 1", "note": "In [Au(C₃H₃O₄)(OH)(H₂O)₂]⁺.", "B3LYP-D4": 1.974}, {"member": "n = 2", "note": "In [Au(C₃H₂O₄)₂]⁻.", "B3LYP-D4": 2.0}]}]}